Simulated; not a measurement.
{"property": "capture of carriers at a defect's level", "host": "zinc-blende ZnTe", "formula": "ZnTe", "space_group": "F-43m", "defect": "Sb on a site of Zn", "symbol": "Sb_Zn", "level": "(0/-1)", "series": ["Capture at the levels of Sb_Zn in zinc-blende ZnTe", "Capture at the (0/-1) level of Sb_Zn in zinc-blende ZnTe, alone and with a neighbouring defect", "Capture at the (0/-1) level of defects on a site of Zn in zinc-blende ZnTe", "Capture at the (0/-1) level of Sb on a cation's site, in several hosts"], "method": "Every value is calculated by DFT, and not measured, in our plane-wave PAW DFT code. Each is under its method's name: the screened hybrid HSE06; DD-r²SCAN, which is r²SCAN with a share of 1/ε∞ = 0.127 of unscreened exact exchange; the middle-range hybrid HISS; or plain r²SCAN, whose gap is too narrow. The cell has 216 sites, on r²SCAN's lattice, with one mean-value k-point and smooth cutoffs centred on 330 eV (HSE06 and HISS) and 540 eV (DD-r²SCAN and r²SCAN). The defect's runs and the band edges take large frozen cores for Te. Each charge's start came from a search of many sites, shapes and spins in r²SCAN and HSE06. HSE06 relaxed those starts. To find two states that a downhill path joins, one charge's structure is then given the other charge and relaxed. Each method relaxed both states at those spins, and followed each along the line through the minima, with closed shells kept unpolarised. Lower electronic states were searched for at both minima's structures, and not at the other points. The points take a looser SCF tolerance than the default, which moved a test's energy by under 0.2 meV. Where the carrier leaves its orbital on the defect, the difference of the two curves is extended as a straight line. Levels have Kumagai and Oba's correction (Phys. Rev. B 89, 195205), and count from that method's own band edges. The ions beyond the cell are added, as a second vibration that a point charge displaces, to the relaxation energies, Huang–Rhys factors, light, barriers and cross-sections. Cross-sections follow Alkauskas, Yan and Van de Walle (Phys. Rev. B 90, 075202), on each method's anharmonic curves. All take HSE06's electron–phonon coupling with the bands within 26 meV of the edge, uncorrected for the cell's charge, and a point charge's Sommerfeld factor at HSE06's harmonic mean mass. That analysis is by our own code. There is no spin–orbit coupling, dispersion term, vibrational entropy or narrowing of the gap by vibrations.", "lab_check": {"result": "This kind missed most of the marks that were set before it was compared with measurements. Only its levels passed. The figures are HSE06's, mostly for Si, Ge and GaN, and no gate oxide or silicon nitride was checked.", "levels": "Passed in HSE06 and DD-r²SCAN, and missed in the other two. 55 of 57 were found, and missed by 0.13 eV on average (10% of the gap), and by up to 0.67. DD-r²SCAN's missed by 0.13, HISS's by 0.18 and r²SCAN's by 0.28. Differences within a host missed by 0.14 eV, which is 90% of their mean size, though those over 0.2 eV had the right sign in 93% of pairs. The only three in oxides (Ga₂O₃ and ZnO) were all about 0.4 eV too shallow (34 to 71% of their depth). HSE06's gaps of GaN and AlN are 8% too narrow, and the other hybrids' 5 to 16% too wide. Oxides' gaps may be further off.", "relaxation_energies": "Missed. 20 were too large by 0.17 eV on average (53% of the measured mean), as an offset and not a factor, and the other hybrids' were larger still. In GaN about 0.07 eV of that comes from how the measured ones are defined. Changes within a host were good to 28%, and those over 0.1 eV had the right sign in 96% of pairs. Ten phonon energies were 37% too low, largely as they leave out the ions beyond the cell.", "light": "Missed. All 16 energies were too low, by 0.45 eV on average (17%; DD-r²SCAN's missed by 12% and HISS's by 11%) and by up to 1.3 in ZnO, though changes over 0.2 eV within a host all had the right sign. Ten widths in GaN were within 11% on average, but their order was unreliable.", "cross_sections": "Missed badly. 30 of 44 got a value. The 16 that release under three times their relaxation energy were off by a median factor of 10, and by up to 10⁵. The other 14 were off by a median factor of about 6,000, and by up to 10¹⁰ or more, nearly all too low, as were all 7 at attractive centres.", "barriers": "Missed. The cross-sections' own had a value for only 11, which missed by 0.02 eV on average, or as much as their size. Of the 16 classical barriers on the curves, 8 were under 0.1 eV, and the rest were 0.12 to 2.3 eV. So a high barrier or a small cross-section here doesn't show that the real capture is slow."}, "known_error": "A random sample, of 69 levels of 25 defects, was repeated in HSE06 in a cell about twice as large, at one k-point. In gaps over 2 eV the levels moved by 0.3% of the gap on average, the relaxation energies by 1.5% of their mean and the barriers by 5% of theirs. In narrower gaps those were 1.3%, 7% and 27%, the last mostly in a few cases. Cross-sections typically moved under twofold, but at worst by over 10⁵ (in Ge). By the later, fuller set of those repeats, about one in nine distances between the minima, and one in seven Huang–Rhys factors, moved by 10% or more. Searching 26 crossings in all coordinates changed their barriers by about 20% of their mean, and lowered 5 by over 0.1 eV. In a small cell, VASP's HSE06 repeated 172 sums of the two relaxation energies to 0.3% of their mean in the wider gaps, and to 0.5% in the narrower. In one more it ended in another electronic state, and was 55% higher. A barrier that rests on an extended curve is rough. Searching 47 defects again, with three times the random moves, found a state that was over 0.1 eV lower at 5 of their 154 stable charges (3%), all in oxides.", "definitions": "Q is the mass-weighted distance along the straight line from the higher charge's minimum (x = 0) to the lower's (x = 1). A charge's relaxation energy is its energy at the other's structure above its own minimum. Its phonon energy is from the cell's curvature along Q about that minimum, and its Huang–Rhys factor counts the phonons in its relaxation. A barrier on the curves is the least classical energy at which the two states meet, with the carrier at its band's edge. Tunnelling or a crossing off the line can make a real activation energy far lower, and a repulsive centre's field adds to it. Marcus's is (released − λ)²/4λ, for the mean relaxation energy λ, where the two are within twofold. A capture is inverted if it releases more than the final charge's relaxation energy. Light's energies are vertical ones, between the level and that band's edge. They're given where they lie in the gap and both charges keep the carrier on the defect, and don't show that it glows. A width is at half height, for a Gaussian. It takes one vibration along the line for all those in the cell, and so is narrower than they would give wherever soft and stiff ones both take part. A cross-section is for direct capture by many phonons alone, into one final structure, and is the coefficient over √(3kT/m), with the density-of-states mass. It leaves out capture through excited or hydrogen-like states, other vibrations, Auger capture and light, so a real one can be far larger. The carrier is taken to be in its band, though many oxides trap holes by themselves. A host's atom between the sites, with an empty site beside it, has sometimes just swung aside by about 1 Å, with its bonds whole. A small v is a vacancy.", "notes_with_values_in_HSE06_unless_they_name_another_method": ["Some of these results are doubtful; see the notes after them."], "band_gap_eV": {"HSE06": 2.24, "DD-r²SCAN": 2.49, "HISS": 2.63, "r²SCAN": 1.8}, "level_above_valence_band_eV": {"HSE06": 1.64, "DD-r²SCAN": 1.74, "HISS": 1.82, "r²SCAN": 1.36}, "distance_between_the_minima_u½Å": {"HSE06": 12.61, "DD-r²SCAN": 12.47, "HISS": 12.1, "r²SCAN": 12.7}, "longest_move_of_an_atom_Å": {"HSE06": 1.26, "DD-r²SCAN": 1.3, "HISS": 1.25, "r²SCAN": 1.33}, "part_of_each_relaxation_energy_from_ions_beyond_the_cell_eV": 0.04, "states": [{"charge": 0, "net_spin_μB": 1, "structure_in_HSE06": "One Sb lies 0.88 Å from a 4-fold site of Zn, with 4 Te at 2.92 to 3.40 Å and 3 Zn at 3.72 Å.", "relaxation_energy_eV": {"HSE06": 0.75, "DD-r²SCAN": 0.75, "HISS": 0.82, "r²SCAN": 0.67}, "phonon_energy_meV": {"HSE06": 13, "DD-r²SCAN": 14, "HISS": 14, "r²SCAN": 14}, "Huang_Rhys_factor": {"HSE06": 55.0, "DD-r²SCAN": 52.0, "HISS": 56.0, "r²SCAN": 47.0}}, {"charge": -1, "net_spin_μB": 0, "structure_in_HSE06": "One Zn lies between the sites, with 3 Te at 2.61 to 2.76 Å and 1 Sb at 2.62 Å. One Sb lies 0.85 Å from a 4-fold site of Zn, with 1 Zn at 2.62 Å and 3 Te at 2.93 to 2.99 Å. A 4-fold site of Zn is empty, 1.17 Å from the Zn and 3.54 Å from the Sb. Those two atoms are 2.62 Å apart.", "relaxation_energy_eV": {"HSE06": 0.43, "DD-r²SCAN": 0.49, "HISS": 0.46, "r²SCAN": 0.5}, "phonon_energy_meV": {"HSE06": 12, "DD-r²SCAN": 13, "HISS": 14, "r²SCAN": 13}, "Huang_Rhys_factor": {"HSE06": 34.0, "DD-r²SCAN": 36.0, "HISS": 32.0, "r²SCAN": 37.0}}], "electron_capture": {"reaction": "Sb_Zn(0) + e⁻ → Sb_Zn(-1)", "centre": "neutral", "energy_released_eV": {"HSE06": 0.6, "DD-r²SCAN": 0.75, "HISS": 0.81, "r²SCAN": 0.44}, "barrier_on_the_curves_eV": {"DD-r²SCAN": "not found, as the level stops moving", "HISS": "not found, as the level stops moving", "r²SCAN": 0.02}, "Marcus's_barrier_eV": {"HSE06": 0.0, "DD-r²SCAN": 0.01, "HISS": 0.01, "r²SCAN": 0.01}, "emitted_light_eV": {"HSE06": 0.17, "DD-r²SCAN": 0.26, "HISS": 0.35}, "its_width_at_0_K_eV": {"HSE06": 0.08, "DD-r²SCAN": 0.08, "HISS": 0.08}, "absorbed_light_that_frees_the_carrier_eV": {"HSE06": 1.35, "DD-r²SCAN": 1.5, "HISS": 1.64, "r²SCAN": 1.11}, "direct_multiphonon_cross_section_at_300_K_cm²": {"HSE06": 1.6e-18, "r²SCAN": 8.2e-17}, "in_HSE06": {"coupling_eV_per_u½Å": 0.0003, "coupling_taken_at": "Sb_Zn(-1)", "Sommerfeld_factor_at_300_K": 1.0, "coefficient_at_300_K_cm³_per_s": 5.3e-11, "cross_section_cm²": {"150 K": 5.2e-19, "450 K": 3.1e-18}, "its_activation_energy_near_300_K_eV": 0.05}}, "hole_capture": {"reaction": "Sb_Zn(-1) + h⁺ → Sb_Zn(0)", "centre": "attractive", "energy_released_eV": {"HSE06": 1.64, "DD-r²SCAN": 1.74, "HISS": 1.82, "r²SCAN": 1.36}, "barrier_on_the_curves_eV": {"HSE06": "not found, as too few points count", "DD-r²SCAN": "not found, as the level stops moving", "HISS": "not found, as the level stops moving"}, "Marcus's_barrier_eV": {"HSE06": 0.47, "DD-r²SCAN": 0.5, "HISS": 0.54, "r²SCAN": 0.26}, "emitted_light_eV": {"HSE06": 0.9, "DD-r²SCAN": 0.99, "HISS": 1.0, "r²SCAN": 0.69}, "its_width_at_0_K_eV": {"HSE06": 0.11, "DD-r²SCAN": 0.11, "HISS": 0.11, "r²SCAN": 0.1}, "absorbed_light_that_frees_the_carrier_eV": {"HSE06": 2.08, "DD-r²SCAN": 2.23, "HISS": 2.28}, "doubts_on_the_cross_section": "An attractive centre often captures much faster through its hydrogen-like states.", "direct_multiphonon_cross_section_at_300_K_cm²": {"r²SCAN": "under 1e-24"}, "in_HSE06": {"coupling_eV_per_u½Å": 0.0029, "coupling_taken_at": "Sb_Zn(0)", "Sommerfeld_factor_at_300_K": 7.5}}, "agreement_between_methods": {"the_level_lies": {"in the gap's upper half": "HSE06, DD-r²SCAN, HISS and r²SCAN"}, "the_electron's_capture_is": {"inverted": "HSE06, DD-r²SCAN and HISS", "not inverted": "r²SCAN"}, "the_hole's_capture_is": {"inverted": "HSE06, DD-r²SCAN, HISS and r²SCAN"}, "range_of_λ_among_the_hybrids_as_percent_of_its_mean": 8}, "atoms_in_HSE06": {"orbital_that_takes_the_carrier": "By Löwdin's projections at x = 0.5 and one k-point, which can make like atoms differ, it has 55% on Sb1 (mostly p) and 16% on Te4 (mostly p), and 2% on the half of the atoms that is furthest from the defect.", "bonds_and_near_distances_that_change_most_Å_from_0_to_-1": ["Zn1–Sb1 3.724 → 2.619", "Te5–Zn1 2.636 → 3.693", "Te4–Sb1 3.399 → 3.522", "Te2–Zn1 2.648 → 2.757", "Te2–Sb1 2.918 → 2.987", "Zn2–Te5 2.635 → 2.577"], "columns": "atom | place at x = 0, in Å from the defect's middle | move to x = 1, in Å | moments at x = 0 and 1, in μB | Bader charges likewise", "nearest_atoms": ["Sb1 | 0.00 0.00 0.00 | 0.06 0.21 0.06 | 0.56 0.00 | 0.48 0.32", "Te1 | -2.34 -1.23 1.23 | 0.13 0.00 -0.01 | 0.02 0.00 | -0.61 -0.60", "Te2 | 1.23 2.34 1.23 | 0.20 0.14 0.20 | 0.02 0.00 | -0.61 -0.62", "Te3 | 1.23 -1.23 -2.34 | -0.01 0.00 0.13 | 0.02 0.00 | -0.61 -0.61", "Te4 | -1.96 1.96 -1.96 | -0.11 0.08 -0.11 | 0.15 0.00 | -0.60 -0.64", "Zn1 | 2.60 0.55 2.61 | -0.72 -0.74 -0.72 | 0.01 0.00 | 0.64 0.52", "Te5 | 4.13 2.05 4.13 | -0.11 -0.14 -0.11 | 0.01 0.00 | -0.64 -0.62", "Zn2 | 5.64 0.51 5.64 | -0.04 0.10 -0.04 | 0.00 0.00 | 0.64 0.62"]}, "curves_in_HSE06": {"columns": "x | Q in u½Å | the cell's energy in eV above its own minimum, of Sb_Zn(0) | of Sb_Zn(-1). Brackets mark a point that the curve leaves out, as one charge's electrons are changing their state there or before it, and a dash one that wasn't obtained.", "points": ["-0.59 | -7.40 | 2.678 | 3.211", "-0.47 | -5.97 | 1.462 | 1.980", "-0.35 | -4.37 | 0.646 | 1.145", "-0.24 | -2.98 | 0.255 | 0.731", "0.00 | 0.00 | 0.000 | 0.398", "0.10 | 1.26 | 0.027 | 0.372", "0.20 | 2.52 | 0.093 | 0.369", "0.30 | 3.78 | 0.176 | 0.366", "0.40 | 5.04 | 0.262 | 0.347", "0.50 | 6.30 | 0.341 | 0.306", "0.60 | 7.56 | 0.413 | 0.243", "0.70 | 8.82 | 0.477 | 0.165", "0.80 | 10.08 | 0.542 | 0.087", "0.90 | 11.35 | 0.616 | 0.025", "1.00 | 12.61 | 0.711 | 0.000", "1.24 | 15.61 | 1.103 | 0.202", "1.40 | 17.64 | 1.595 | 0.625", "1.58 | 19.92 | (2.410) | 1.386", "1.79 | 22.56 | (3.583) | 2.507"]}, "host_crystal": {"primitive_cell_Å": ["3.0570 -3.0570 0.0000", "-3.0570 0.0000 -3.0570", "3.0570 3.0570 0.0000"], "supercell_matrix": [[-3, -6, -3], [-3, 0, 3], [-3, 0, -3]], "nearest_image_Å": 18.3, "means_over_directions_in_r²SCAN": {"optical_permittivity": 7.84, "static_permittivity": 10.5, "mean_longitudinal_optical_phonon_meV": 25}, "masses_of_one_band_and_valley_in_HSE06": {"electron": {"density_of_states": 0.12, "harmonic_mean": 0.12}, "hole": {"density_of_states": 0.73, "harmonic_mean": 0.23}}}, "notes_on_the_results": {"notes_with_values_in_HSE06_unless_they_name_another_method": ["In HSE06, DD-r²SCAN, HISS and r²SCAN an atom moves by over 0.6 Å, so one straight vibration describes the change only roughly.", "In DD-r²SCAN and HISS the level stops moving along the line before it reaches the conduction band. An excited state, which an extended curve may follow, or other motions could still take it there, so this doesn't show that electrons are captured slowly.", "In DD-r²SCAN and HISS the level stops moving along the line before it reaches the valence band. An excited state, which an extended curve may follow, or other motions could still take it there, so this doesn't show that holes are captured slowly."]}, "run_times": ["HSE06 relaxation and search for lower electronic states in our DFT code, 3 runs (216 atoms): 34 to 56 s each on one H100.", "HSE06 in our DFT code: both charges' relaxations, the points of both curves, and the searches for lower electronic states (216 atoms): 485 s on one H100.", "HSE06 relaxation of the perfect supercell, and band edges in the primitive cell, in our DFT code (216 atoms): 14 s on one H100.", "HSE06 electron–phonon couplings with the band edges in our DFT code (216 atoms): 254 s on one H100.", "DD-r²SCAN in our DFT code: both charges' relaxations, the points of both curves, and the searches for lower electronic states (216 atoms): 1,081 s on one H100.", "DD-r²SCAN relaxation of the perfect supercell, and band edges in the primitive cell, in our DFT code (216 atoms): 34 s on one H100.", "HISS in our DFT code: both charges' relaxations, the points of both curves, and the searches for lower electronic states (216 atoms): 518 s on one H100.", "HISS relaxation of the perfect supercell, and band edges in the primitive cell, in our DFT code (216 atoms): 26 s on one H100.", "r²SCAN in our DFT code: both charges' relaxations, the points of both curves, and the searches for lower electronic states (216 atoms): 6,349 s on 32 vCPUs (AMD EPYC 9755).", "r²SCAN relaxation of the perfect supercell, and band edges in the primitive cell, in our DFT code (216 atoms): 102 s on 32 vCPUs (AMD EPYC 9755)."]}